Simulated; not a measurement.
{"material": "amorphous Si₅₄Hf₂₅Nb₁₃Ga₈ oxide", "family": "optical oxide films and glasses", "design": {"base": "Si", "second": "Nb", "second_percent": 13, "third": "Ga", "third_percent": 8, "fourth": "Hf", "fourth_percent": 25}, "nominal_atomic_percent": {"Ga": 2.64, "Hf": 8.26, "Nb": 4.3, "O": 66.94, "Si": 17.85}, "method": "One cell of this glass, which learned potentials quenched from the melt and DFT then relaxed. One cell's values scatter about the glass's. Springs kept the hot anions from pairing. So fast a quench leaves more disorder than a real glass has, and the composition may really crystallise or unmix. VASP then calculated the cells in r²SCAN+rVV10 at one k-point, without spin. A cell counts as relaxed if no force is over 0.15 eV/Å. A learned potential proposes how the ions follow a strain or a field, and directions in which it slides are pinned. That can leave one cell's modulus a fifth too high. The moduli are Voigt's averages, an upper bound. Neighbours are counted within 1.32 times the cation's usual distance to its three nearest anions, and their means are over the cations. The mean bond length averages each kind of bond's median. The formation energy is from the elements' crystals and molecules, whose runs had their own cutoff and k-meshes, with no correction. The electrons' responses are plain r²SCAN's. The spectrum is of independent electrons on a finer mesh, with the empty bands raised by HSE06's shift. Tauc's line is fitted where α is 30,000 to 200,000 per cm, and no gap is given where it ends well below the cells' lowest transitions. The index is at 633 nm, from ε∞ in a finite field, with that spectrum's dispersion.", "check_against_measurements": {"summary": "Against measurements on dense films and bulk glasses of oxides and oxynitrides, this method's mean error, and its root-mean-square error in a change, were: density 1% low and 5% (45 cases); Young's modulus 18% low and 21% (29 cases); index 1% high and 3% (34 cases); dielectric constant κ 3% low and 37% (76 cases); Tauc gap 13% low and 23% (31 cases, and 1 with no value). Over amorphous materials of all sorts, they were 1% high and 2% for 50 bond lengths, and 1% high and 13% for 53 coordination numbers. No formation energy or thermal conductivity was compared.", "properties": {"density": {"bar": "met", "least_change_taken_as_resolved": "12%"}, "Young's modulus": {"bar": "missed, with an error in a change of 21% (23% among films), against a bar of 11% and 64% for predicting no change", "least_change_taken_as_resolved": "26%"}, "refractive index": {"bar": "missed, with an error in a change of 4.1% among films, against a bar of 3.5% and 19% for predicting no change", "least_change_taken_as_resolved": "7%"}, "dielectric constant κ": {"bar": "missed, with an error in a change of 37% (45% among films), against a bar of 15% and 90% for predicting no change", "least_change_taken_as_resolved": "57%"}, "Tauc gap": {"bar": "missed, with an error in a change of 23%, against a bar of 9% and 39% for predicting no change", "least_change_taken_as_resolved": "26%"}, "mean bond length": {"bar": "missed, with an error in a change of 2.7% among films, against a bar of 2% and 22% for predicting no change", "least_change_taken_as_resolved": "4%"}, "mean coordination number": {"bar": "missed, with an error in a change of 13% (15% among films), against a bar of 10% and 69% for predicting no change", "least_change_taken_as_resolved": "17%"}}}, "atoms_in_the_cell": {"Ga": 2, "Hf": 9, "Nb": 4, "O": 67, "Si": 18}, "density_g_per_cm3": 4.549, "youngs_modulus_gpa": 85.07, "mean_coordination": 4.727, "mean_bond_length_angstrom": 1.841, "formation_energy_ev_per_atom": -3.079, "static_dielectric_constant": 8.419, "refractive_index": 1.758, "tauc_gap_ev": 4.756, "bulk_modulus_gpa": 64.73, "shear_modulus_gpa": 33.206, "electronic_dielectric_constant": 3.015, "hse06_gap_between_levels_at_gamma_ev": 4.743, "failures": [], "structure_from_the_learned_potential": {"cubic_cell_side_angstrom": 11.062, "positions_angstrom": {"Ga": [[1.311, 7.743, 10.831], [7.537, 7.561, 9.456]], "Hf": [[9.444, 8.2, 6.328], [10.373, 8.189, 2.357], [10.466, 9.804, 9.802], [2.134, 8.635, 7.275], [6.288, 2.81, 1.143], [0.551, 5.54, 6.992], [9.157, 2.039, 10.402], [6.317, 4.191, 9.414], [1.442, 2.382, 8.416]], "Nb": [[2.276, 6.834, 4.188], [8.043, 5.521, 1.304], [9.861, 0.704, 2.099], [0.018, 4.603, 10.517]], "O": [[3.299, 10.188, 2.114], [7.498, 8.63, 2.714], [6.582, 2.179, 3.513], [9.257, 4.395, 0.024], [10.304, 1.131, 6.548], [6.088, 11.006, 4.706], [10.107, 9.759, 7.635], [9.777, 10.077, 2.712], [7.807, 7.554, 7.309], [8.28, 1.46, 1.182], [9.146, 1.654, 3.598], [1.121, 8.664, 9.236], [7.082, 5.185, 6.382], [2.716, 7.84, 0.866], [1.286, 10.252, 6.37], [0.994, 7.797, 3.217], [8.48, 3.817, 4.787], [9.578, 6.56, 1.622], [7.346, 6.077, 2.995], [5.968, 8.45, 9.233], [4.744, 3.189, 10.574], [7.653, 1.064, 6.369], [6.604, 7.444, 5.058], [8.99, 8.618, 9.748], [4.852, 3.615, 2.264], [0.673, 0.42, 8.607], [2.656, 1.584, 1.181], [4.299, 5.247, 9.229], [5.113, 8.268, 1.764], [5.158, 0.839, 0.915], [0.806, 6.066, 0.235], [3.294, 2.076, 7.744], [7.95, 3.72, 2.231], [2.932, 7.973, 5.456], [9.222, 7.58, 4.29], [6.496, 4.763, 0.443], [6.76, 9.913, 0.51], [7.276, 7.282, 0.467], [0.536, 1.34, 2.582], [3.569, 5.83, 3.204], [9.667, 5.607, 6.359], [7.234, 2.637, 10.299], [4.861, 2.232, 5.577], [0.918, 3.588, 7.041], [3.83, 4.44, 6.709], [1.369, 5.574, 5.061], [0.296, 7.628, 6.637], [3.826, 9.393, 7.959], [6.241, 9.928, 7.029], [7.392, 5.771, 9.161], [10.222, 0.37, 0.087], [10.971, 5.498, 8.892], [5.14, 6.701, 7.17], [2.24, 3.602, 2.746], [8.751, 3.245, 7.312], [10.759, 2.85, 9.487], [4.181, 1.159, 3.354], [8.843, 0.997, 8.749], [8.403, 9.741, 5.535], [5.662, 11.039, 9.303], [11.052, 8.842, 0.561], [2.121, 3.787, 9.796], [2.487, 6.488, 7.706], [4.173, 9.782, 10.884], [3.285, 5.01, 0.724], [0.45, 3.224, 0.88], [5.768, 3.165, 7.835]], "Si": [[1.454, 2.483, 1.868], [5.517, 10.682, 10.851], [3.761, 0.662, 1.9], [3.922, 5.74, 7.661], [6.622, 6.725, 6.527], [0.087, 10.942, 7.168], [8.528, 4.469, 6.256], [5.376, 9.663, 8.359], [8.884, 1.612, 7.247], [7.647, 7.438, 3.821], [7.134, 10.646, 5.909], [3.772, 8.951, 1.155], [5.415, 1.371, 4.361], [3.524, 4.506, 2.261], [6.65, 8.511, 1.329], [4.439, 2.916, 6.981], [3.552, 4.26, 10.396], [8.078, 2.845, 3.611]]}}, "structure_relaxed_by_dft": {"cubic_cell_side_angstrom": 11.048, "positions_angstrom": {"Ga": [[1.295, 7.718, 10.812], [7.529, 7.56, 9.441]], "Hf": [[9.433, 8.182, 6.318], [10.355, 8.182, 2.36], [10.465, 9.809, 9.796], [2.133, 8.629, 7.259], [6.287, 2.798, 1.15], [0.555, 5.542, 6.977], [9.158, 2.044, 10.421], [6.328, 4.178, 9.405], [1.434, 2.371, 8.401]], "Nb": [[2.281, 6.825, 4.182], [8.025, 5.52, 1.283], [9.866, 0.705, 2.122], [0.011, 4.592, 10.493]], "O": [[3.28, 10.177, 2.101], [7.49, 8.629, 2.71], [6.578, 2.186, 3.508], [9.238, 4.378, 0.016], [10.306, 1.155, 6.571], [6.092, 10.992, 4.683], [10.089, 9.741, 7.616], [9.763, 10.063, 2.734], [7.795, 7.552, 7.309], [8.276, 1.462, 1.201], [9.148, 1.666, 3.609], [1.116, 8.643, 9.21], [7.059, 5.184, 6.394], [2.712, 7.821, 0.853], [1.286, 10.244, 6.361], [0.996, 7.784, 3.205], [8.47, 3.825, 4.794], [9.558, 6.565, 1.586], [7.339, 6.071, 2.985], [5.953, 8.448, 9.221], [4.746, 3.169, 10.56], [7.658, 1.055, 6.369], [6.6, 7.44, 5.05], [8.982, 8.623, 9.742], [4.846, 3.605, 2.263], [0.675, 0.397, 8.614], [2.643, 1.584, 1.155], [4.302, 5.232, 9.215], [5.105, 8.272, 1.759], [5.147, 0.843, 0.912], [0.803, 6.034, 0.256], [3.289, 2.065, 7.736], [7.957, 3.732, 2.232], [2.945, 7.942, 5.463], [9.221, 7.562, 4.274], [6.476, 4.757, 0.436], [6.754, 9.916, 0.5], [7.257, 7.281, 0.458], [0.56, 1.322, 2.622], [3.574, 5.829, 3.195], [9.646, 5.616, 6.37], [7.232, 2.625, 10.304], [4.858, 2.219, 5.569], [0.926, 3.598, 7.037], [3.84, 4.43, 6.703], [1.368, 5.559, 5.047], [0.305, 7.625, 6.614], [3.817, 9.398, 7.947], [6.232, 9.916, 7.011], [7.414, 5.758, 9.162], [10.221, 0.373, 0.112], [10.961, 5.513, 8.885], [5.123, 6.708, 7.167], [2.219, 3.612, 2.711], [8.725, 3.247, 7.326], [10.743, 2.852, 9.447], [4.176, 1.165, 3.338], [8.845, 0.987, 8.766], [8.39, 9.711, 5.516], [5.65, 11.041, 9.278], [11.035, 8.832, 0.56], [2.116, 3.769, 9.788], [2.474, 6.471, 7.704], [4.162, 9.778, 10.859], [3.295, 5.012, 0.71], [0.385, 3.152, 0.867], [5.77, 3.144, 7.832]], "Si": [[1.436, 2.468, 1.859], [5.506, 10.68, 10.827], [3.746, 0.664, 1.888], [3.916, 5.733, 7.653], [6.605, 6.729, 6.523], [0.085, 10.925, 7.162], [8.506, 4.472, 6.267], [5.367, 9.66, 8.342], [8.873, 1.612, 7.265], [7.64, 7.431, 3.812], [7.131, 10.63, 5.892], [3.76, 8.941, 1.142], [5.41, 1.368, 4.345], [3.522, 4.507, 2.249], [6.643, 8.514, 1.322], [4.441, 2.901, 6.973], [3.555, 4.242, 10.379], [8.075, 2.856, 3.611]]}}, "run_times": ["melt and quench on the learned potential PET-MAD-S 1.6 (with VASP's single points, to correct its pressure), 6 runs (97 to 103 atoms): 6,272 to 8,797 s each on 4 vCPUs (AMD EPYC).", "r²SCAN+rVV10 relaxation in VASP, 6 runs (97 to 103 atoms): 492 to 1,866 s each on 16 vCPUs (AMD EPYC).", "r²SCAN response to a field in VASP, 4 runs (97 to 103 atoms): 1,093 to 3,290 s each on 16 vCPUs (AMD EPYC, Intel Xeon).", "r²SCAN+rVV10 force constants in VASP, 4 runs (97 to 103 atoms): 1,293 to 1,728 s each on 16 vCPUs (AMD EPYC).", "r²SCAN+rVV10 elastic constants in VASP, 6 runs (97 to 103 atoms): 1,619 to 4,148 s each on 16 vCPUs (AMD EPYC).", "HSE06 levels in VASP, 4 runs (97 to 103 atoms): 174 to 272 s each on 16 vCPUs (AMD EPYC, Intel Xeon).", "r²SCAN optical spectrum in VASP, 4 runs (97 to 103 atoms): 524 to 969 s each on 16 vCPUs (AMD EPYC).", "r²SCAN response to a field in VASP (again, by damped steps, as the Born charges had missed their sum rule), 2 runs (97 to 99 atoms): 1,664 to 2,265 s each on 16 vCPUs (AMD EPYC, Intel Xeon)."]}